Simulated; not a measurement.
{"formula": "C22H20N2O3", "space_group": "P1", "property": "relaxed structure and formation energy", "method": {"name": "r²SCAN+rVV10", "program": "dft", "known_error": "On molecular and organic crystals with hydrogen in our tests, none with a Hubbard U, it put 14 formation energies 0.1 eV per atom below their measured enthalpies, and made volumes 5% too small, on average. Its competing phases and elements may have used any of our builds. Put on one zero, their energies agreed within 0.13 meV per atom in nine of ten, but about one magnetic run in fifty ended in another state."}, "notes": ["The hull is built from a list of measured and predicted phases of these elements, in the same method. Most of those were relaxed by a learned potential and then loosely by DFT, which in a few left the potential's cell as it was.", "The formation energy leaves out zero-point energy, which matters with so much hydrogen.", "The cohesive energy is relative to free atoms, and not to free molecules.", "An organic compound can lie far above the hull and still keep, since its bonds change only over high barriers.", "The groups are judged by their atoms' distances, and leave out bonds to metals.", "A label such as C1 counts that element's sites, in the structure's order.", "The formation energy is relative to graphite, H₂ molecules, O₂ molecules and N₂ molecules.", "Our list of phases has no other structure of this formula, so none was compared.", "In a crystal of molecules, the gap in r²SCAN+rVV10 was typically 35 to 45% narrower than by G₀W₀ in our tests."], "structure": {"cell": {"a": 7.235, "b": 7.918, "c": 8.866, "alpha": 65.4, "beta": 71.75, "gamma": 81.04}, "sites": [["C", "1a", 0, 0, 0], ["C", "1a", 0.0124, 0.6313, 0.6363], ["C", "1a", 0.0943, 0.1549, 0.3803], ["C", "1a", 0.1451, 0.4855, 0.2303], ["C", "1a", 0.1785, 0.1107, 0.8876], ["C", "1a", 0.2091, 0.3079, 0.3196], ["C", "1a", 0.2414, 0.2355, 0.9335], ["C", "1a", 0.2836, 0.0886, 0.7353], ["C", "1a", 0.4069, 0.3376, 0.8281], ["C", "1a", 0.4513, 0.1877, 0.6324], ["C", "1a", 0.513, 0.3135, 0.6774], ["C", "1a", 0.6426, 0.7407, 0.7868], ["C", "1a", 0.6641, 0.9335, 0.0141], ["C", "1a", 0.6814, 0.7246, 0.6296], ["C", "1a", 0.7384, 0.7336, 0.0371], ["C", "1a", 0.7892, 0.7077, 0.8681], ["C", "1a", 0.827, 0.0705, 0.9237], ["C", "1a", 0.848, 0.3597, 0.2559], ["C", "1a", 0.8672, 0.6709, 0.5533], ["C", "1a", 0.9138, 0.183, 0.3479], ["C", "1a", 0.9625, 0.5135, 0.1981], ["C", "1a", 0.9742, 0.6511, 0.7922], ["H", "1a", 0.0894, 0.6223, 0.8541], ["H", "1a", 0.1566, 0.5862, 0.5793], ["H", "1a", 0.146, 0.0158, 0.4475], ["H", "1a", 0.1609, 0.2526, 0.0519], ["H", "1a", 0.2339, 0.6038, 0.1865], ["H", "1a", 0.2357, -0.0088, 0.6993], ["H", "1a", 0.351, 0.289, 0.3416], ["H", "1a", 0.4544, 0.4342, 0.8654], ["H", "1a", 0.5351, 0.1645, 0.5176], ["H", "1a", 0.4963, 0.7795, 0.8466], ["H", "1a", 0.5513, 0.9746, 0.9465], ["H", "1a", 0.5662, 0.7527, 0.5673], ["H", "1a", 0.6444, 0.39, 0.5965], ["H", "1a", 0.6195, 0.6431, 0.1307], ["H", "1a", 0.7091, 0.3753, 0.2287], ["H", "1a", 0.7752, 0.2062, 0.9268], ["H", "1a", 0.824, 0.0652, 0.3914], ["H", "1a", 0.8747, 0.0877, 0.7882], ["H", "1a", 0.898, 0.6588, 0.4304], ["H", "1a", 0.9623, -0.0018, 0.1302], ["O", "1a", 0.0529, 0.8139, 0.0087], ["O", "1a", 0.4302, 0.8136, 0.2832], ["O", "1a", 0.5892, 0.0484, 0.2354], ["N", "1a", 0.5531, 0.9316, 0.1931], ["N", "1a", 0.8935, 0.6953, 0.1202]], "relaxed_in": "r²SCAN+rVV10", "before_relaxation": {"source": "a measured one from the Crystallography Open Database", "space_group": "P1", "cell": {"a": 7.357, "b": 8.006, "c": 9.006, "alpha": 65.62, "beta": 71.77, "gamma": 81.29}, "sites": [["C", "1a", 0, 0, 0], ["C", "1a", 0.0093, 0.6344, 0.6425], ["C", "1a", 0.0907, 0.1662, 0.3771], ["C", "1a", 0.1423, 0.4912, 0.2268], ["C", "1a", 0.1769, 0.1097, 0.8886], ["C", "1a", 0.2049, 0.3158, 0.3145], ["C", "1a", 0.24, 0.2315, 0.9339], ["C", "1a", 0.2791, 0.0903, 0.7373], ["C", "1a", 0.4025, 0.3332, 0.8301], ["C", "1a", 0.4426, 0.1902, 0.6351], ["C", "1a", 0.5039, 0.3122, 0.6807], ["C", "1a", 0.6472, 0.7409, 0.7914], ["C", "1a", 0.668, 0.9331, 0.0154], ["C", "1a", 0.6856, 0.7244, 0.6368], ["C", "1a", 0.7404, 0.7353, 0.0388], ["C", "1a", 0.7916, 0.7093, 0.8708], ["C", "1a", 0.8293, 0.0685, 0.9258], ["C", "1a", 0.8486, 0.3666, 0.2578], ["C", "1a", 0.8664, 0.6717, 0.5627], ["C", "1a", 0.9132, 0.1926, 0.3485], ["C", "1a", 0.9625, 0.5182, 0.1977], ["C", "1a", 0.9726, 0.6536, 0.7959], ["H", "1a", 0.0717, 0.6285, 0.8497], ["H", "1a", 0.1331, 0.5955, 0.5923], ["H", "1a", 0.134, 0.0469, 0.4388], ["H", "1a", 0.1718, 0.2456, 0.0368], ["H", "1a", 0.2217, 0.5929, 0.1866], ["H", "1a", 0.2365, 0.0082, 0.7041], ["H", "1a", 0.3284, 0.2983, 0.3319], ["H", "1a", 0.444, 0.4173, 0.8618], ["H", "1a", 0.5127, 0.1746, 0.5332], ["H", "1a", 0.5215, 0.7739, 0.8436], ["H", "1a", 0.5762, 0.9699, 0.9449], ["H", "1a", 0.5873, 0.7495, 0.5822], ["H", "1a", 0.6152, 0.3813, 0.6099], ["H", "1a", 0.6333, 0.6515, 0.12], ["H", "1a", 0.7271, 0.3822, 0.2369], ["H", "1a", 0.781, 0.187, 0.9356], ["H", "1a", 0.8337, 0.0905, 0.3913], ["H", "1a", 0.8721, 0.0902, 0.8038], ["H", "1a", 0.8928, 0.6609, 0.4567], ["H", "1a", 0.9659, 0.0015, 0.116], ["O", "1a", 0.0513, 0.8155, 0.0086], ["O", "1a", 0.4378, 0.8162, 0.2806], ["O", "1a", 0.5935, 0.0487, 0.232], ["N", "1a", 0.5593, 0.9325, 0.1904], ["N", "1a", 0.8922, 0.6992, 0.1219]]}}, "values": {"formation_energy_eV_per_atom": -0.035, "energy_above_hull_meV_per_atom": 289, "cohesive_energy_eV_per_atom": 5.02, "band_gap_eV": 2.06, "gap_is_direct": true, "least_direct_gap_eV": 2.06, "density_g_per_cm3": 1.37, "volume_Å3_per_atom": 9.33, "magnetic_order": "none", "covalent_groups_of_non_metals_per_formula_unit": {"C22H20N2O3": 1}, "dimensions_of_bonding": 0, "is_polar": true, "nearest_neighbours_Å": {"C–H": 1.08, "O–N": 1.22, "C–C": 1.38, "C–N": 1.4}, "neighbours": {"C1": "1 H at 1.09 Å, 1 O at 1.44 Å and 2 C at 1.50 and 1.53 Å", "C2, C3, C4, C6, C7, C8, C9, C10, C11, C12, C14, C18, C19, C20 and C22": "1 H at 1.08 to 1.09 Å and 2 C at 1.38 to 1.40 Å (C–C–C 119 to 121°)", "C5 and C16": "3 C at 1.39 to 1.52 Å", "C13 and C15": "1 H at 1.09 Å, 2 C at 1.51 to 1.54 Å and 1 N at 1.46 to 1.53 Å", "C17": "2 H at 1.09 and 1.10 Å (107° apart) and 2 C at 1.51 and 1.53 Å (C–C–C 112°)", "C21": "2 C at 1.40 Å and 1 N at 1.40 Å", "H1, H2, H3, H4, H5, H6, H7, H8, H9, H10, H11, H12, H13, H14, H15, H16, H17, H18, H19 and H20": "1 C at 1.08 to 1.10 Å", "O1": "1 N at 1.43 Å and 1 C at 1.44 Å (N–O–C 109°)", "O2 and O3": "1 N at 1.22 Å", "N1": "2 O at 1.22 Å (124° apart) and 1 C at 1.53 Å", "N2": "2 C at 1.40 and 1.46 Å and 1 O at 1.43 Å"}, "lowest_mixture_of_other_formulas": [{"formula": "C", "share_of_atoms": 0.425}, {"formula": "NH3·H2O", "space_group": "Pbca", "share_of_atoms": 0.298, "formation_energy_eV_per_atom": -0.675}, {"formula": "CH4", "space_group": "I-43m", "share_of_atoms": 0.213, "formation_energy_eV_per_atom": -0.258, "structure_is_from": "the Materials Project"}, {"formula": "H2O", "space_group": "R-3", "share_of_atoms": 0.064, "formation_energy_eV_per_atom": -1.067, "structure_is_from": "the Materials Project"}], "energy_above_that_mixture_meV_per_atom": 289}, "measured": ["Measured at 150 K: a = 7.357 Å, b = 8.006 Å, c = 9.006 Å, α = 65.62°, β = 71.77° and γ = 81.29° (Hardman et al., Organic & biomolecular chemistry, 2013; COD 7153060). The relaxed volume is 4.4% smaller. In the measured cell, the relaxed fractional coordinates put every atom but H within 0.08 Å of its measured place, and every H within 0.23 Å. A measured place of H is often rough, above all where it was found with X-rays, which hardly see H and put it too near the atom that it is bonded to.", "Measured: volume 9.76 Å³/atom (150 K, diffraction)."], "notes_on_the_results": {"notes": ["DFT reaches this structure both by itself and after a learned potential has taken the relaxation's first steps. No distortion of lower symmetry was looked for, except any that an order of spins or orbitals brings, so the crystal may be unstable against one.", "The strongest bonds, judged by their lengths, form separate C₂₂H₂₀O₃N₂ groups, and the shortest contact between those is H–H at 2.19 Å. Between atoms other than H it is C–O at 3.25 Å.", "No moments survive from a start with parallel spins.", "The band gap is direct, at Γ. The valence bands are as high at the zone-boundary point k = (0, 0, 0.5), to within 0.01 eV. The conduction bands are as low at the zone-boundary point k = (0.5, 0.5, 0), to within 0.01 eV. Here k is in the reciprocal axes of the conventional cell."]}, "run_times": {"relaxation_and_ground_state": ["The learned potential PET-MAD, first guess at the structure, which DFT may not use (47 atoms): 48 s on 4 vCPUs (AMD EPYC).", "r²SCAN+rVV10 single point, 2 runs (47 atoms, 3×3×3 k-mesh, spin-polarised): 19 s each on 16 vCPUs (AMD EPYC).", "r²SCAN+rVV10 relaxation, 3 runs (47 atoms): from 28 s (18 k-points, 13 steps) to 42 s (3×3×3 k-mesh, 13 steps) on 16 vCPUs (AMD EPYC), summing to 1.7 min.", "r²SCAN+rVV10 single point with band energies, 2 runs (47 atoms, 36 k-points): 20 s (bands at 30 k-points) and 27 s (bands at 125 k-points) on 16 vCPUs (AMD EPYC).", "Together these used 53 vCPU-minutes."]}}